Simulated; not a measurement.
{"formula": "Nb2Ga", "space_group": "P4_2/mnm", "property": "electric field gradients and quadrupole couplings", "method": {"name": "r²SCAN", "program": "dft", "known_error": "In our tests on 74 crystals, 83 quadrupole couplings of various elements lay typically 10% from the measured ones, and within 25% four times in five, though small ones can be far off."}, "notes": ["The gradients are for atoms at rest. Vzz is the tensor's principal value of largest size. A coupling is the size of eQVzz/h, for the isotope's tabulated quadrupole moment Q (Stone, IAEA, INDC(NDS)-0833, 2021). A site's number counts its element's sites in the structure's order."], "caution": "Some of these results are doubtful; see the notes after them.", "values": {"sites": {"Nb1": {"Vzz_1e21_V_per_m2": 6.14, "asymmetry": 0.28, "isotope": "93Nb", "quadrupole_coupling_size_MHz": 47.5, "highest_NQR_line_MHz": 7.87}, "Nb2": {"Vzz_1e21_V_per_m2": 6.99, "asymmetry": 0.19, "isotope": "93Nb", "quadrupole_coupling_size_MHz": 54.1, "highest_NQR_line_MHz": 8.98}, "Nb3": {"Vzz_1e21_V_per_m2": 10.3, "asymmetry": 0.63, "isotope": "93Nb", "quadrupole_coupling_size_MHz": 80.0, "highest_NQR_line_MHz": 12.9}, "Ga1": {"Vzz_1e21_V_per_m2": 8.06, "asymmetry": 0.13, "Vzz_axis": "at right angles to c", "isotope": "69Ga", "quadrupole_coupling_size_MHz": 33.3, "highest_NQR_line_MHz": 16.7}, "Ga2": {"Vzz_1e21_V_per_m2": 3.46, "asymmetry": 0.14, "Vzz_axis": "at right angles to c", "isotope": "69Ga", "quadrupole_coupling_size_MHz": 14.3, "highest_NQR_line_MHz": 7.19}}}, "structure": {"cell": {"a": 9.896, "c": 5.147}, "sites": [["Nb", "4f", 0.3966, 0.3966, 0], ["Nb", "8i", 0.1285, 0.4643, 0], ["Nb", "8j", 0.1813, 0.1813, 0.252], ["Ga", "2a", 0, 0, 0], ["Ga", "8i", 0.0676, 0.7373, 0]], "relaxed_in": "r²SCAN", "starting_structure": "a calculated one from the Alexandria database"}, "ground_state": {"method": "r²SCAN", "program": "dft", "energy_above_hull_meV_per_atom": 13, "magnetic_order": "none"}, "notes_on_the_results": {"notes": ["By Löwdin's projections, Ga1's p orbital along the axis of Vzz holds 0.66 electrons, and the two across it 0.88 each on average; Ga2's p orbital along the axis of Vzz holds 0.74 electrons, and the two across it 0.86 each on average. These counts move charge from anions to cations, so they compare only between sites with like neighbours, and to about 0.03 electron. In our tests such counts followed large changes of a gradient, but not always those of about 10%.", "At Nb1, Nb2 and Nb3, a coarser mesh of k-points may change the gradient by up to a quarter, or by 0.04 × 10²¹ V/m² where it is small."]}, "run_times": {"this_property": ["r²SCAN single point with electric field gradients, 2 runs (30 atoms): 36 s (108 k-points) and 43 s (192 k-points) on 16 vCPUs (Intel Xeon).", "r²SCAN single point (30 atoms, 180 k-points): 57 s on 16 vCPUs (Intel Xeon).", "Together these used 36 vCPU-minutes."]}}